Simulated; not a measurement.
{"film": "Mo", "face": "Mo(110)", "precursor": "MoHCp(CO)3", "co_reactants": ["O3"], "abbreviations": {"CpH": "cyclopentadiene, C5H6", "Cp": "cyclopentadienyl, C5H5"}, "about": "A calculated cycle of thermal atomic layer deposition (ALD), in growth on one face of the film itself, so it says nothing of nucleation on another material. Its values are calculated, and use a measurement only where they say so. The precursor and the process may never have been tried, and volatility wasn't calculated. * marks an adsorbed species, (g) a gas and (s) a solid. Formulas show which atoms are joined, and no multiple bonds.", "caveat": "In rev-vdW-DF2's tests of this slab with Cl, CO and an adatom, a finer k-mesh than the energies' moved an energy of adsorption by up to 0.03 eV (1.5%), a wider cell (where the site was the same) by 0.02 eV (0.8%), and more held layers by 0.02 eV (0.9%), where the percentages are of those energies' mean size. ", "series": ["Thermal ALD on Mo(110) with O3, in which the metal's precursor changes", "Thermal ALD on Mo(110) from MoHCp(CO)3, in which the co-reactant changes", "Thermal ALD from MoHCp(CO)3 and O3, in which the film or its face changes"], "conditions": "MoHCp(CO)3 at 10 Pa for 2 s, then O3 at 100 Pa for 10 s, each followed by 5 s in vacuum.", "method": {"slab": "The slab was cut from the crystal at rev-vdW-DF2's lattice (a = 3.149 Å), and is 6.7 Å thick, with its lowest 50% of atoms held.", "dft": "Plane-wave PAW DFT in our DFT code. Each adsorbed fragment and each step was calculated alone on a slab about 11 to 14 Å wide. Learned potentials proposed poses and paths, and rev-vdW-DF2 gave the structures and the adsorbates' harmonic vibrations. r²SCAN+rVV10, optB88-vdW and RPBE are single points on those. optB88-vdW is close kin to rev-vdW-DF2, so their agreement shows little. RPBE has no dispersion, and can leave a molecule unbound on those structures, which acts as a false barrier to its landing, so its kinetics means little for bulky precursors.", "network": "The steps were listed by rule: the loss of each ligand, the scissions of small fragments, chosen transfers of H and of ligands, and the ways to volatile products. A step outside that list may be faster. A metal complex or silane that any of our cycles doses is taken only in the pose in which it lands, even where a step makes it on the face. Some have a form that is lower by 0.2 to about 2 eV, so such a step can be far too slow. A larger ligand breaks down only by the one or two routes that a rough search with the learned potential PET-MAD found easiest, and takes H in one order. That choice matters: for one Ru precursor, adding other cycles' carbon fragments cut the growth 7 to 600 times, and the precursor's own deposition thousands of times.", "rates": "Harmonic transition-state theory, on the adsorbates' own modes less a saddle's lowest, with those under 50 cm⁻¹ raised to that, and ideal gases with their full entropy. There's no tunnelling, and equivalent paths count once. Diffusion and a molecule's landing in its adsorbed state are assumed to have no barrier. An atom joins or leaves a solid, with no barrier, as a bare adatom. On a flat face a lone one usually lies well above the solid, so the last ligand may leave more easily at a real step or island. A metal atom can also do so with one of the face's O, as at a kink, and in a further run with one halogen. Either can give etching, which may or may not be real. Where DFT's layers of a compound film's own elements, or of Al or Zn, gather into islands, atoms also pass straight between those and the solids, which can speed etching as well as growth, though a step's values are a lone adatom's. Other atoms first have to leave theirs.", "simulation": "Our own mean-field rate equations, with 15 sites a nm² and nothing fitted to measurements, ran from the clean face for up to 100 cycles. Residues can go on building up for thousands, so even a growth that isn't marked as still changing may later fall, or stop. By-products never return, one with a metal, Si or B but no C or H leaves no faster than its vapour pressure in that functional allows (where it isn't also a reactant, and the calculated solids and 100 Pa of O2 can make it up; RPBE's is often many powers of ten above the others', and can give false etching), and the face keeps its structure. In a cycle, residues stay on top and block the face, and a solid that their chemical potentials favour is only noted. The precursor was also run by itself, on the steps that all its cycles on this face share, and once more with its metal's carbides, nitrides, oxides and phosphides free to grow and one atomic layer of the film within reach. Any carbon of its own can also become graphite, with no barrier, in a third such run, and in no other. In those three its own O, and its N except on a nitride, are crowded as its other fragments are. No other solid has a surface of its own, so the model can miss the growth of an oxide that ends a real window. The cycles ended sooner only where they repeated exactly, or were very slow to integrate. Any others are marked as still changing if their deposit varied by over 5% plus 0.005 atoms a nm² in the last 30, unless they swing. A swing's mean can depend on the time steps. Bare foreign adatoms that are under 1e-20 a site name no solid, unless the face also holds islands of them, or bare carbon chains.", "crowding": "A fragment's binding weakens as in DFT's layers of it, or of one with the same two or more atoms other than H, and steeply beyond the densest, which a small cell can make too sharp for a large ligand. Any other, and NH3, is raised by the layer's spreading pressure times its van der Waals footprint, and if it's volatile by at most its binding. Any attraction in DFT's layers is left out, unless single atoms gather into islands. A gas with a calculated vapour pressure counts as volatile above 1e-4 Pa, a sharp switch that can itself start or stop the growth. Only this cycle's own layers lend their curves, so another cycle on this face may crowd the same fragment differently. A molecule that may lie on top of the layer takes almost no room, so one that evaporates slowly can pile up past a layer. A metal complex's saddle is raised as its reactants are, and any other by the mean of its two sides. There are no hydrogen bonds between unlike species, so NH3 and H2O are hindered too much. In 5678 of our rev-vdW-DF2 calculations of a fragment or a saddle in a layer of another, made after this rule was chosen, the mean rise was 0.52 eV, and 0.80 eV by this rule, whose mean error was 0.50 eV (77% of the rises' mean size). 40% of those layers were of O, CO, Cl or F, and 75% on pure metals. A full layer can jam, since a step's products need their whole size in it, which can give a false lack of growth. Growth can be very sensitive to those sizes: making one residue 7% smaller cut one cycle's a hundredfold, and giving fragments that differ only in H their own sizes, in place of one, moved some onsets by over 200 K, in several functionals alike. The model also assumes that H crowds only H, that bare metal atoms crowd only each other, that a co-reactant's own O, N, halogen, Si, B, Al or Zn species crowd only each other (but for O beside a halide or oxide precursor), and that all the rest crowd each other. In DFT's layers those groups do crowd each other. The assumption stands in for a real layer's defects and for reactions on top of it, so the groups' amounts can add up to more than a real face holds. One further run has a single group. Where a layer was calculated in two cells, and its lone fragment binds more strongly in the wider one than in the narrower, that gain is left out, as is any smaller repulsion."}, "checks_against_measurements": ["This model missed our pass mark against published processes (70% of each outcome right, and temperatures within 50 K, better than guessing their median and 75% in order). So did an earlier version, whose cases guided its changes. It ran at its own doses, on flat faces, and is fitted to no case, but wasn't built blind to any. Growth counted, self-limited or not, at any temperature that the paper tried, unless one foreign solid stayed favoured. The figures are rev-vdW-DF2's. Its new cases are too few for a pass. Of 6 processes that grew the metal, it grew it in 3, but all of those are just old cases with one more dose. In 6 that grew an oxide or a nitride, it grew no metal, but nothing else either. For 7 precursors, its temperatures of decomposition were a mean 219 K from the published ones (42% of the absolute temperature; +162 K with its sign), or 120 K (23%; +40 K) if their carbon can become graphite, against 85 K for guessing their median. Many of the published ones are only upper bounds, and one is disputed. On the old cases, which are no test of the changes, it grew the metal in 19 of the 24 that did (RPBE in 4, and rev-vdW-DF2 in 2 if every adsorbate crowds every other), and wrongly in 3 of the 11 that didn't. It was off by 78 K (16%; +58 K) in 18 lowest reported temperatures of growth, against 47 K for guessing, and by 267 K (50%; +255 K) in 8 of decomposition, or 126 K (24%; +37 K) with graphite, against 86 K. Temperatures outside 50 to 650 °C count as those ends, and without graphite 9 of the 15 precursors didn't decompose below 650 °C. Most of the processes that grew the metal burn the ligands of Ru, Rh or Ir, and none confirms the model's growth from a chloride, or of a silicide or an aluminide.", "The model also missed our pass mark on published processes for Co, Cu, Ni, Pt, W and four nitrides, with no silicide or aluminide among them. They were listed beforehand, but the model was then changed after runs on closely related cycles, and a few weren't calculated. In rev-vdW-DF2 it grew the metal in 13 of 15 that did (7 if every adsorbate crowds every other, and 4 in RPBE), though two of those were only a Cu precursor's own decomposition. The count stayed at 13 until more of nitrogen's steps were added, which made it 14, but that came after these results had been seen, so the gain is no test. It grew the metal in just 2 of 12 more that had been set aside as poorer tests. It grew a conducting nitride in 2 of 10 that did, and only from 450 °C. Of 28 that gave an oxide, another nitride or nothing, it wrongly grew the conductor in 11 (4 with that crowding), and nothing in 14. With O₂ or O₃ as the only co-reactant, all 12 processes of Co, Cu, Ni and W really gave oxides, but it gave the metal in 7. It was off by a mean 122 K (23% of the absolute temperature; +89 K with its sign) in 11 lowest reported temperatures of growth, most of all on the nitrides, against 79 K for guessing their median. In 11 temperatures of decomposition, many only bounds and none on Cu or Ni, it was off by 264 K (51%; +264 K), or 135 K (26%; +84 K) with graphite, against 66 K. Those figures count as 650 °C the 2 that didn't grow below that, and the 7 that didn't decompose (1 with graphite).", "Against the tabulated enthalpies of 26 whole reactions of 12 precursors (halides, carbonyls and RuO₄), for each molecule of precursor, the mean absolute error was 1.57 eV (47% of the mean size) in rev-vdW-DF2, 1.59 (47%) in r²SCAN+rVV10, 1.94 (57%) in optB88-vdW and 1.76 (52%) in RPBE. Every one was too far uphill in every method, so the methods' spread doesn't show this error. VASP repeated three of them in all but RPBE, and was a further 0.05 to 0.36 eV uphill (2% to 13% of the error). In rev-vdW-DF2, 93 differences between them of over 0.3 eV (5.1 on average) were 15% off, and 95% had the right sign. So rev-vdW-DF2 missed our pass mark (0.5 eV and 15%). For 3 that burn two precursors' ligands, the mean absolute error was 5.53 eV (8.9% of the mean size) in rev-vdW-DF2, 4.46 (7.1%) in r²SCAN+rVV10, 5.67 (9.1%) in optB88-vdW and 4.88 (7.8%) in RPBE. So rev-vdW-DF2 missed our pass mark (the same).", "Against 15 barriers of small molecules on Ru, Rh, Ir and NiAl, derived from measurements (three are those of functionals that match molecular beams, one of them RPBE), the mean absolute error was 0.41 eV (46% of the mean size) in rev-vdW-DF2, 0.50 (55%) in r²SCAN+rVV10, 0.35 (39%) in optB88-vdW and 0.16 (18%) in RPBE. On average rev-vdW-DF2 put the 7 from the gas 0.56 eV (77%) too low, the 5 splittings on the surface 0.29 eV (31%) too low and the 3 recombinations 0.28 eV (22%) too high. In rev-vdW-DF2, 29 differences between them of over 0.2 eV (0.87 on average) were 58% off, and 86% had the right sign. So rev-vdW-DF2 missed our pass mark (0.2 eV and 25%, with differences under 50% off and 85% right in sign). RPBE met it. Trends between faces are barely tested. No measured case had a halogen, a precursor or a large ligand, or was on Mo or a silicide.", "Against 9 binding energies of H, O and small molecules on Ru, Rh and Ir, derived from measurements, the mean absolute error was 0.33 eV (29% of the mean size) in rev-vdW-DF2, 0.49 (43%) in r²SCAN+rVV10, 0.33 (29%) in optB88-vdW and 0.29 (25%) in RPBE. In rev-vdW-DF2, all of them were too strong. RPBE's error is mostly that of NH₃ and two alkanes, which it binds too weakly or not at all. In rev-vdW-DF2, 7 differences between them of over 0.2 eV (0.61 on average) were 25% off, and 100% had the right sign. So rev-vdW-DF2 missed our pass mark (0.2 eV and 25%, with differences under 50% off and 85% right in sign). Trends between faces are barely tested. No measured case had a halogen, a precursor or a large ligand, or was on Mo or a compound."], "this_network": {"fragments": 92, "steps": {"with a saddle": 155, "with no saddle on their lowest proposed path": 1, "with an estimated top": 9, "dropped, since a fragment of theirs falls apart by itself": 2}, "layers": 12}, "how_steps_are_given": "Each functional's list is the reaction energy and the barrier (electronic, in eV), and log10 of the rate constant per second at 200, 300 and 400 °C. All are for the bare face, and count from reactants that lie apart, so crowding changes them. A rate is the constant times each reactant's coverage, and a landing's is for one site at its dose's pressure. The bonds and the prefactor are rev-vdW-DF2's, and the prefactor goes with the electronic barrier at 300 °C. The lists of fastest steps rank only scissions, chosen transfers and desorption, and not additions or most other reverse steps, which may be faster.", "cycle": {"simulation": "rev-vdW-DF2's at 400 °C", "outcome": "self-limited growth", "its last cycle's balance for each Mo atom, to two figures, without traces but with side reactions, which an endless supply of gas can make huge": "MoHCp(CO)3(g) + 3.9e+06 O3(g) → Mo(s) + 0.21 CpH(g) + 4.1 CO2(g) + 2.9 CO(g) + 2.4 H2(g) + 5.8e+06 O2(g)", "route": "One closed route along that cycle's net flows, for one unit of Mo. Others run beside it, so its net reaction needn't be the balance.", "net": {"reaction": "MoHCp(CO)3(g) + 10/3 O3(g) → Mo(s) + 5 CO2(g) + 3 CO(g) + 3 H2(g)", "electronic energy, and free energy at 200, 300 and 400 °C with each gas at 1 bar, in eV": {"rev-vdW-DF2": [-21.84, -26.46, -27.33, -28.2], "r²SCAN+rVV10": [-22.93, -27.55, -28.43, -29.29], "optB88-vdW": [-22.2, -26.82, -27.69, -28.56], "RPBE": [-22.48, -27.1, -27.98, -28.85]}, "agreement": "The functionals agree on the sign at 300 °C, where they differ by up to 1.10 eV, or 4% of its mean size.", "by_other_methods": {"about": "Enthalpy at 298 K, partly from measurement. The gases and the solid's free atoms are in each method, in Gaussians, with rev-vdW-DF2's vibrations. The atoms condense by their elements' measured enthalpies of sublimation (CRC Handbook, 2000), and a compound forms from its elements in rev-vdW-DF2. It has no spin–orbit coupling, whose lowering of a heavy atom would put deposition further downhill. No rate or simulation uses it. Against the tabulated enthalpies of 12 reductions of gaseous halides and oxides by H₂, the mean absolute error was 0.46 eV (20% of the mean size) in ωB97M-V, 0.55 (23%) in ωB97M(2) and 0.35 (15%) in CCSD(T). So ωB97M-V missed our pass mark (0.5 eV and 15%). On the 26 reactions by which the slabs' methods were checked, the mean absolute error was 0.72 eV (21% of the mean size) in ωB97M-V, 0.85 (25%) in ωB97M(2) and 0.32 (9.4%) in CCSD(T). On the 3 that burn ligands, the mean absolute error was 1.68 eV (2.7% of the mean size) in ωB97M-V, 1.68 (2.7%) in ωB97M(2) and 0.32 (2.1%) in CCSD(T) (on the 1 that gave a value). No scored case had Rh or Ir.", "enthalpy_at_25_°C_eV": {"CCSD(T)": -25.48, "ωB97M-V": -26.51, "ωB97M(2)": -25.86}}}, "doses": [{"dose": "MoHCp(CO)3", "sum": "MoHCp(CO)3(g) → Mo(s) + 3 CO(g) + 3 H2(g) + 5/2 C2*", "steps": [{"step": "MoHCp(CO)3(g) → MoHCp(CO)3*", "rev-vdW-DF2": [-5.47, 0.0, 3.7, 3.7, 3.6], "r²SCAN+rVV10": [-5.98, 0.0, 3.7, 3.7, 3.6], "optB88-vdW": [-5.23, 0.0, 3.7, 3.7, 3.6], "RPBE": [-2.89, 0.0, 3.7, 3.7, 3.6]}, {"step": "MoHCp(CO)3* → MoCp(CO)3* + H*, with no saddle by assumption", "note": "Many starts of MoHCp(CO)3* fell apart as they relaxed on the learned potential PET-MAD, so the simulation lets it split and rejoin with no saddle, beside any path that has one. DFT didn't test that.", "reaction_energy_eV": {"rev-vdW-DF2": -1.09, "r²SCAN+rVV10": -1.2, "optB88-vdW": -1.07, "RPBE": -1.14}}, {"step": "MoCp(CO)3* → MoCp(CO)2* + CO*", "rev-vdW-DF2": [0.14, 0.48, 8.3, 9.2, 9.8], "r²SCAN+rVV10": [0.05, 0.49, 8.3, 9.2, 9.8], "optB88-vdW": [0.1, 0.46, 8.5, 9.4, 10.0], "RPBE": [0.01, 0.44, 8.8, 9.6, 10.2], "bonds_at_the_saddle": "Mo–C 2.69 Å", "log10_prefactor": 13.4}, {"step": "CO* → CO(g)", "times": "3", "rev-vdW-DF2": [1.97, 1.97, -4.7, -1.1, 1.4], "r²SCAN+rVV10": [2.17, 2.17, -6.7, -2.8, -0.1], "optB88-vdW": [1.91, 1.91, -4.0, -0.5, 1.8], "RPBE": [1.45, 1.45, 0.9, 3.5, 5.3], "log10_prefactor": 16.2}, {"step": "MoCp(CO)2* + H* → MoHCp(CO)2*", "rev-vdW-DF2": [0.35, 0.41, 8.5, 9.3, 9.9], "r²SCAN+rVV10": [0.42, 0.51, 7.5, 8.4, 9.1], "optB88-vdW": [0.37, 0.43, 8.3, 9.2, 9.7], "RPBE": [0.36, 0.36, 8.5, 9.3, 9.9], "bonds_at_the_saddle": "Mo–H 2.29 Å", "log10_prefactor": 12.9}, {"step": "MoHCp(CO)2* → MoHCp(CO)* + CO*", "rev-vdW-DF2": [0.32, 0.45, 8.3, 9.2, 9.7], "r²SCAN+rVV10": [0.26, 0.45, 8.3, 9.2, 9.8], "optB88-vdW": [0.24, 0.41, 8.7, 9.5, 10.0], "RPBE": [0.06, 0.41, 8.8, 9.5, 10.1], "bonds_at_the_saddle": "Mo–C 2.60 Å", "log10_prefactor": 13.1}, {"step": "MoHCp(CO)* → MoH(Cp)* + CO*", "note": "Its top isn't a converged saddle, but is held where a learned potential's was. In DFT further bonds parted beyond its top.", "rev-vdW-DF2": [0.61, 0.95, 3.4, 5.2, 6.4], "r²SCAN+rVV10": [0.66, 0.96, 3.2, 5.0, 6.3], "optB88-vdW": [0.7, 0.91, 3.9, 5.6, 6.7], "RPBE": [1.02, 1.02, 3.6, 5.4, 6.6], "log10_prefactor": 13.5}, {"step": "MoH(Cp)* → Mo(Cp)* + H*", "rev-vdW-DF2": [0.06, 0.33, 9.8, 10.4, 10.8], "r²SCAN+rVV10": [0.04, 0.34, 9.7, 10.3, 10.7], "optB88-vdW": [0.07, 0.36, 9.4, 10.1, 10.5], "RPBE": [0.06, 0.35, 9.6, 10.2, 10.6], "bonds_at_the_saddle": "Mo–H 2.90 Å", "log10_prefactor": 13.3}, {"step": "Mo(Cp)* → Mo* + (Cp)*", "rev-vdW-DF2": [-0.03, 0.15, 11.0, 11.3, 11.5], "r²SCAN+rVV10": [-0.05, 0.18, 10.7, 11.1, 11.3], "optB88-vdW": [-0.07, 0.11, 11.4, 11.7, 11.9], "RPBE": [-0.12, 0.11, 11.4, 11.6, 11.8], "bonds_at_the_saddle": "Mo–C 3.27 Å", "log10_prefactor": 12.6}, {"step": "(Cp)* → CHCHCHCHCH*", "rev-vdW-DF2": [-0.53, 0.63, 6.7, 7.8, 8.6], "r²SCAN+rVV10": [-0.61, 0.65, 6.6, 7.7, 8.5], "optB88-vdW": [-0.52, 0.66, 6.4, 7.6, 8.4], "RPBE": [-0.46, 0.69, 6.2, 7.4, 8.2], "bonds_at_the_saddle": "C–C 2.00 Å", "log10_prefactor": 13.4}, {"step": "CHCHCHCHCH* → CHCHCCHCH* + H*", "rev-vdW-DF2": [-0.44, 0.43, 10.5, 11.0, 11.4], "r²SCAN+rVV10": [-0.53, 0.4, 10.7, 11.2, 11.6], "optB88-vdW": [-0.42, 0.48, 9.9, 10.5, 11.0], "RPBE": [-0.38, 0.49, 9.8, 10.5, 10.9], "bonds_at_the_saddle": "C–H 1.54 Å", "log10_prefactor": 14.8}, {"step": "CHCHCCHCH* → CHCHC* + C2H2*", "rev-vdW-DF2": [-0.74, 0.59, 7.0, 8.1, 8.9], "r²SCAN+rVV10": [-0.89, 0.61, 6.8, 7.9, 8.7], "optB88-vdW": [-0.68, 0.65, 6.4, 7.6, 8.4], "RPBE": [-0.75, 0.61, 6.9, 8.0, 8.8], "bonds_at_the_saddle": "C–C 1.98 Å", "log10_prefactor": 13.3}, {"step": "CHCHC* → CHC* + CH*", "rev-vdW-DF2": [-0.91, 0.38, 9.2, 9.9, 10.3], "r²SCAN+rVV10": [-1.03, 0.37, 9.4, 10.0, 10.4], "optB88-vdW": [-0.91, 0.4, 9.0, 9.7, 10.2], "RPBE": [-0.94, 0.39, 9.2, 9.8, 10.3], "bonds_at_the_saddle": "C–C 1.86 Å", "log10_prefactor": 13.2}, {"step": "C2H2* → CHC* + H*", "rev-vdW-DF2": [-0.03, 1.07, 3.5, 5.3, 6.5], "r²SCAN+rVV10": [-0.08, 1.12, 3.0, 4.8, 6.1], "optB88-vdW": [-0.01, 1.1, 3.2, 5.0, 6.3], "RPBE": [0.01, 1.12, 3.0, 4.9, 6.2], "bonds_at_the_saddle": "C–H 1.69 Å", "log10_prefactor": 14.7}, {"step": "CHC* → C2* + H*", "times": "2", "rev-vdW-DF2": [-0.15, 1.0, 3.8, 5.5, 6.6], "r²SCAN+rVV10": [-0.21, 1.02, 3.6, 5.3, 6.5], "optB88-vdW": [-0.14, 1.05, 3.3, 5.1, 6.3], "RPBE": [-0.1, 1.05, 3.3, 5.0, 6.3], "bonds_at_the_saddle": "C–H 1.39 Å", "log10_prefactor": 14.3}, {"step": "CH* → C* + H*", "rev-vdW-DF2": [-0.01, 1.11, 2.3, 4.2, 5.5], "r²SCAN+rVV10": [-0.03, 1.18, 1.5, 3.5, 4.9], "optB88-vdW": [0.04, 1.17, 1.6, 3.6, 5.0], "RPBE": [0.16, 1.24, 0.9, 3.0, 4.5], "bonds_at_the_saddle": "C–H 1.53 Å", "log10_prefactor": 13.9}, {"step": "2 C* → C2*", "times": "1/2", "rev-vdW-DF2": [-0.13, 1.65, -4.3, -1.3, 0.9], "r²SCAN+rVV10": [-0.1, 1.72, -5.0, -1.9, 0.4], "optB88-vdW": [-0.21, 1.57, -3.5, -0.6, 1.4], "RPBE": [-0.35, 1.39, -1.5, 1.1, 2.8], "bonds_at_the_saddle": "C–C 2.06 Å", "log10_prefactor": 13.2}, {"step": "2 H* → H2*, with no saddle by assumption", "times": "3", "note": "Many starts of H2* fell apart as they relaxed on the learned potential PET-MAD, so the simulation lets it split and rejoin with no saddle, beside any path that has one. DFT didn't test that.", "reaction_energy_eV": {"rev-vdW-DF2": 1.01, "r²SCAN+rVV10": 1.13, "optB88-vdW": 0.99, "RPBE": 0.95}}, {"step": "H2* → H2(g)", "times": "3", "rev-vdW-DF2": [0.4, 0.4, 10.5, 11.1, 11.6], "r²SCAN+rVV10": [0.49, 0.49, 9.5, 10.3, 10.9], "optB88-vdW": [0.35, 0.35, 11.0, 11.6, 11.9], "RPBE": [0.21, 0.21, 12.6, 12.8, 13.0], "log10_prefactor": 14.7}, {"step": "Mo* → Mo(s)", "reaction_energy_eV": {"rev-vdW-DF2": -1.12, "r²SCAN+rVV10": -1.18, "optB88-vdW": -1.03, "RPBE": -0.99}}]}, {"dose": "O3", "sum": "10/3 O3(g) + 5/2 C2* → 5 CO2(g)", "steps": [{"step": "O3(g) → 3 O*", "times": "10/3", "note": "No minimum was found for O3*, whose pieces stand for it.", "rev-vdW-DF2": [-14.06, 0.0, 5.1, 5.0, 5.0], "r²SCAN+rVV10": [-15.0, 0.0, 5.1, 5.0, 5.0], "optB88-vdW": [-14.25, 0.0, 5.1, 5.0, 5.0], "RPBE": [-12.78, 0.0, 5.1, 5.0, 5.0]}, {"step": "C2* + O* → CCO*", "times": "5/2", "rev-vdW-DF2": [2.17, 2.7, -15.2, -10.2, -6.7], "r²SCAN+rVV10": [2.36, 2.87, -17.0, -11.7, -8.0], "optB88-vdW": [2.22, 2.74, -15.7, -10.6, -7.0], "RPBE": [1.98, 2.7, -15.2, -10.2, -6.7], "bonds_at_the_saddle": "C–O 1.58 Å", "log10_prefactor": 13.5}, {"step": "CCO* → CO* + C*", "times": "5/2", "rev-vdW-DF2": [-0.3, 0.84, 4.9, 6.4, 7.5], "r²SCAN+rVV10": [-0.37, 0.89, 4.4, 6.1, 7.2], "optB88-vdW": [-0.3, 0.79, 5.4, 6.9, 7.9], "RPBE": [-0.23, 0.64, 7.0, 8.2, 9.1], "bonds_at_the_saddle": "C–C 1.78 Å", "log10_prefactor": 13.9}, {"step": "C* + O* → CO*", "times": "5/2", "rev-vdW-DF2": [1.73, 2.56, -13.8, -9.0, -5.7], "r²SCAN+rVV10": [1.88, 2.79, -16.1, -11.0, -7.4], "optB88-vdW": [1.71, 2.54, -13.5, -8.8, -5.5], "RPBE": [1.4, 2.42, -12.3, -7.8, -4.7], "bonds_at_the_saddle": "C–O 1.88 Å", "log10_prefactor": 13.5}, {"step": "CO* + O* → CO2*", "times": "5", "rev-vdW-DF2": [1.47, 1.74, -5.9, -2.7, -0.4], "r²SCAN+rVV10": [1.56, 1.86, -7.2, -3.8, -1.3], "optB88-vdW": [1.51, 1.76, -6.1, -2.8, -0.5], "RPBE": [1.58, 1.77, -6.2, -2.9, -0.6], "bonds_at_the_saddle": "C–O 1.66 Å", "log10_prefactor": 12.6}, {"step": "CO2* → CO2(g)", "times": "5", "rev-vdW-DF2": [1.55, 1.55, 0.1, 3.0, 5.0], "r²SCAN+rVV10": [1.77, 1.77, -2.2, 1.0, 3.3], "optB88-vdW": [1.54, 1.54, 0.2, 3.1, 5.1], "RPBE": [0.58, 0.58, 10.5, 11.6, 12.3], "log10_prefactor": 16.7}]}]}, "competing_reactions": {"fastest_steps_of_each_reactant_and_ligand": {"MoHCp(CO)3*": [{"step": "MoHCp(CO)3* → MoCp(CO)3* + H*", "rev-vdW-DF2": [-1.09, 0.01, 13.0, 13.1, 13.1], "r²SCAN+rVV10": [-1.2, 0.01, 13.0, 13.1, 13.1], "optB88-vdW": [-1.07, 0.01, 13.0, 13.1, 13.1], "RPBE": [-1.14, 0.01, 13.0, 13.1, 13.1], "bonds_at_the_saddle": "Mo–H 2.08 Å", "log10_prefactor": 13.1}, {"step": "MoHCp(CO)3* → MoHCp(CO)2* + CO*", "rev-vdW-DF2": [-0.61, 0.03, 12.3, 12.3, 12.4], "r²SCAN+rVV10": [-0.73, 0.01, 12.5, 12.5, 12.5], "optB88-vdW": [-0.61, 0.02, 12.4, 12.5, 12.5], "RPBE": [-0.77, 0.01, 12.5, 12.5, 12.5], "bonds_at_the_saddle": "Mo–C 2.45 Å", "log10_prefactor": 12.6}, {"step": "MoHCp(CO)3* → MoH(cyclo[CCHCHCHCH])(CO)3* + H*", "rev-vdW-DF2": [-0.04, 1.72, -2.4, 0.5, 2.5], "r²SCAN+rVV10": [-0.1, 1.82, -3.5, -0.4, 1.8], "optB88-vdW": [0.06, 1.82, -3.4, -0.3, 1.8], "RPBE": [0.2, 2.03, -5.7, -2.2, 0.2], "bonds_at_the_saddle": "C–H 1.54 Å", "log10_prefactor": 15.6}, {"step": "MoHCp(CO)3* → MoHCp(CO)3(g)", "rev-vdW-DF2": [5.47, 5.47, -38.0, -27.7, -20.6], "r²SCAN+rVV10": [5.98, 5.98, -43.4, -32.2, -24.4], "optB88-vdW": [5.23, 5.23, -35.4, -25.6, -18.8], "RPBE": [2.89, 2.89, -10.5, -5.0, -1.2], "log10_prefactor": 20.4}], "(Cp)*": [{"step": "(Cp)* → CHCHCHCHCH*", "values": "as above"}, {"step": "(Cp)* → cyclo[CCHCHCHCH]* + H*", "rev-vdW-DF2": [-0.31, 0.75, 6.2, 7.3, 8.2], "r²SCAN+rVV10": [-0.41, 0.75, 6.2, 7.4, 8.2], "optB88-vdW": [-0.29, 0.8, 5.7, 6.9, 7.8], "RPBE": [-0.27, 0.78, 5.9, 7.1, 8.0], "bonds_at_the_saddle": "C–H 1.51 Å", "log10_prefactor": 14.0}, {"step": "(Cp)* + O* → cyclo[CCHCHCHCH]* + OH*", "rev-vdW-DF2": [0.81, 1.51, -2.2, 0.4, 2.3], "r²SCAN+rVV10": [0.76, 1.51, -2.2, 0.4, 2.3], "optB88-vdW": [0.82, 1.55, -2.6, 0.1, 2.0], "RPBE": [0.83, 1.5, -2.1, 0.5, 2.4], "bonds_at_the_saddle": "C–H 1.58 Å, H–O 1.16 Å", "log10_prefactor": 13.7}], "CO*": [{"step": "CO* → C* + O*", "rev-vdW-DF2": [-1.73, 0.83, 3.9, 5.4, 6.4], "r²SCAN+rVV10": [-1.88, 0.9, 3.1, 4.7, 5.8], "optB88-vdW": [-1.71, 0.82, 4.0, 5.4, 6.4], "RPBE": [-1.4, 1.03, 1.8, 3.6, 4.9], "bonds_at_the_saddle": "C–O 1.88 Å", "log10_prefactor": 12.7}, {"step": "CO* → CO(g)", "values": "as above"}]}, "the_precursor_alone": {"about": "One dose and purge of the precursor on the clean face at 400 °C, in rev-vdW-DF2's simulation.", "gases_given_off_less_taken_up_per_nm2": {"CO(g)": 8.3, "H2(g)": 7.2, "MoHCp(CO)3(g)": -3.1, "CpH(g)": 0.72, "C2H2(g)": 0.03}, "left_on_each_nm2": {"C2*": 6.2, "O*": 1.1, "C*": 0.82}, "one_of_its_routes": "MoHCp(CO)3(g) → Mo(s) + CpH(g) + 3 CO(g)", "steps": [{"step": "MoHCp(CO)3(g) → MoHCp(CO)3*", "values": "as above"}, {"step": "MoHCp(CO)3* → MoCp(CO)3* + H*, with no saddle by assumption", "values": "as above"}, {"step": "MoCp(CO)3* → MoCp(CO)2* + CO*", "values": "as above"}, {"step": "MoCp(CO)2* + H* → MoHCp(CO)2*", "values": "as above"}, {"step": "MoHCp(CO)2* → MoHCp(CO)* + CO*", "values": "as above"}, {"step": "MoHCp(CO)* → MoH(Cp)* + CO*", "values": "as above"}, {"step": "MoH(Cp)* → Mo(Cp)* + H*", "values": "as above"}, {"step": "Mo(Cp)* → Mo* + (Cp)*", "values": "as above"}, {"step": "(Cp)* + H* → CpH*", "rev-vdW-DF2": [0.68, 0.93, 3.5, 5.2, 6.4], "r²SCAN+rVV10": [0.73, 0.98, 2.9, 4.7, 6.0], "optB88-vdW": [0.66, 0.98, 3.0, 4.7, 6.0], "RPBE": [0.63, 0.95, 3.3, 5.0, 6.2], "bonds_at_the_saddle": "C–H 1.48 Å", "log10_prefactor": 13.3}, {"step": "CpH* → CpH(g)", "rev-vdW-DF2": [2.52, 2.52, -8.9, -4.2, -0.9], "r²SCAN+rVV10": [2.81, 2.81, -12.0, -6.7, -3.1], "optB88-vdW": [2.36, 2.36, -7.2, -2.8, 0.3], "RPBE": [1.12, 1.12, 6.1, 8.1, 9.6], "log10_prefactor": 18.0}, {"step": "CO* → CO(g)", "times": "3", "values": "as above"}, {"step": "Mo* → Mo(s)", "values": "as above"}]}, "by_thermodynamics": {"about": "Each reactant's most favourable overall reaction by itself or with the film, whatever its rate, among the calculated solids and this network's gases, by rev-vdW-DF2's free energy at 300 °C.", "MoHCp(CO)3": {"reaction": "33/2 Mo(s) + MoHCp(CO)3(g) → 8 Mo2C(s) + 3/2 MoO2(s) + 3 H2(g)", "electronic energy, and free energy at 200, 300 and 400 °C with each gas at 1 bar, in eV": {"rev-vdW-DF2": [-9.75, -10.88, -10.96, -11.05], "r²SCAN+rVV10": [-9.44, -10.58, -10.65, -10.75], "optB88-vdW": [-9.63, -10.77, -10.84, -10.93], "RPBE": [-5.79, -6.93, -7.0, -7.09]}, "agreement": "The functionals agree on the sign at 300 °C, where they differ by up to 3.96 eV, or 40% of its mean size."}, "O3": {"reaction": "3/2 Mo(s) + O3(g) → 3/2 MoO2(s)", "electronic energy, and free energy at 200, 300 and 400 °C with each gas at 1 bar, in eV": {"rev-vdW-DF2": [-10.72, -9.65, -9.43, -9.23], "r²SCAN+rVV10": [-11.53, -10.45, -10.24, -10.03], "optB88-vdW": [-11.21, -10.13, -9.92, -9.71], "RPBE": [-9.26, -8.18, -7.97, -7.76]}, "agreement": "The functionals agree on the sign at 300 °C, where they differ by up to 2.27 eV, or 24% of its mean size."}}, "decomposition_in_the_gas": {"method": "Single points in Gaussian bases in our DFT code, on PBE0-D3(BJ) structures, for the single steps that a search with the learned potential OrbMol-v2 found likeliest. Saddles have transition-state theory's rates, and bonds that break without one a ceiling, from rejoining at every collision. The rates are for 10 Pa of the vapour in 100 Pa of N2, and are forward ones alone, so less is lost where the products rejoin. Surfaces, chains and routes of several steps aren't counted, and can be far faster. Against 5 measured rates of silanes' and aluminium alkyls' eliminations at high pressure, the rates were off by a mean factor of 18.1 in ωB97M-V, 19.8 in PBE0-D3(BJ) and 86.0 in r²SCAN-D4. As free-energy barriers, in ωB97M-V, 8 differences between them of over 0.2 eV (0.68 on average) were 29% off, and 100% had the right sign. So ωB97M-V missed our pass mark (tenfold, with differences under 50% off and 85% right in sign). No transition metal's rate was checked, nor the slowing at low pressure. These rates aren't in the simulation.", "MoHCp(CO)3": {"fastest_at_400_°C": "MoHCp(CO)3 → MoHCp(CO)2 + CO", "log10 of a ceiling on the calculated channels' forward rate per second at 200, 300 and 400 °C": {"ωB97M-V": [-4.3, -0.5, 2.2], "PBE0-D3(BJ)": [-7.6, -3.2, -0.1], "r²SCAN-D4": [-8.1, -3.6, -0.4], "ωB97M(2)": [-6.0, -1.8, 1.1], "CCSD(T)": [-5.2, -1.2, 1.6]}}, "O3": {"fastest_at_400_°C": "O3 → O2 + O", "log10 of a ceiling on the calculated channels' forward rate per second at 200, 300 and 400 °C": {"ωB97M-V": [0.5, 1.8, 2.7], "PBE0-D3(BJ)": [0.5, 1.8, 2.7], "r²SCAN-D4": [-1.4, 0.2, 1.4], "ωB97M(2)": [0.3, 1.6, 2.5], "CCSD(T)": [-1.6, 0.1, 1.3]}}}}, "simulated_growth": {"about": "Simulated every 25 °C. Growth is the metal's atoms a nm² in the last cycle, and counts from 0.15. It's unlimited, as in chemical vapour deposition, if it's over 30 or if a dose of the precursor by itself still deposits over a quarter as much after 200 to 1,900 s of it, on the shared steps, which lack any traps or routes that this cycle's add. That deposit may then still be changing, by tenfold or more. What one reactant deposits otherwise is named at about that share, and etching is a net loss of the metal. Such rates assume an endless supply of gas. Self-limited growth needn't be saturated, since the cycle may clear the residues that stop a reactant by itself. A window is where growth is self-limited, the metal's share of the deposit is within 9 at.% of the film's, the precursor doesn't go on depositing with its residues, and no foreign solid is named. One is named only if it's favoured at the end of every dose (in unlimited growth, of the precursor's), among the elements and the incomplete set of compounds, nearly all binary, that were calculated. The face also has to hold over one atom a nm² of each of its foreign elements, even if only in whole ligands, so a solid may be favoured within a window too. Of several, the one that gains most for each of its atoms is named, though another may be more stable. Where the cycles swing, and no solid passes that test in all of them, one that passes it in over half of them is named. Wherever growth passed those tests as self-limited, up to five cycles were also run with the precursor's dose 100 times as long, and likewise with that of any co-reactant with Al or Zn. The precursor's part of a deposit is its metal, and that co-reactant's is all the rest. Unless that part was then under 4.5 atoms a nm², or under 7.5 times the usual growth, whole runs followed with the dose 10 and 100 times as long, and one that swings gives its mean. A rise from one length to the next is steep if each usual dose's length adds over 0.15 atoms a nm², and over a quarter of the usual growth. Growth doesn't count as self-limited where that part passes 45 atoms a nm² (80 for the precursor on a metal, with a co-reactant of Si or B, or with one of Al or Zn where the precursor alone deposits under 0.15) with or after a steep rise, even if it then levels off. Where the hundredfold dose gave under 45, but over 13.5 and over 22.5 times the usual growth, a dose 1,000 times as long was run too, which counts only if its own rise is steep. All those runs start from the clean face, which a longer dose can poison sooner, so a rise can be missed. The amounts are given up to 400 °C, and not for the further runs. All four functionals put every checked deposition from a halide, a carbonyl or RuO4 too far uphill, by about half of its enthalpy's mean size, so a lack of growth, or etching, may be false even where they agree.", "doubt": "With O2 or O3 alone, all 12 checked published processes of Co, Cu, Ni and W gave oxides, which can't grow in these cycles, so the growth of metallic Mo is probably false. The precursor's carbon has no sink in the model's main runs, so any that stays shuts the face, and limits the growth by assumption. A lack of deposition by the precursor alone, or a window's upper end, is therefore no sign that it's stable. In the other limit, if its carbon can also become graphite with no barrier, which may be too easy, the precursor alone first goes on depositing at 250 °C in rev-vdW-DF2. Only bare C atoms and chains become graphite, so any other fragments can jam the face, and delay that by over 100 K. Growth counts as self-limited at 250 to 650 °C in RPBE, though it's unlimited at a lower temperature. Only thresholds tell the two apart, so it may still rise in step with the dose. Near or below the simulated amounts of O*, DFT's layers rebuild the face or react, so their saturation is unsure, and a real face may go on reacting. Whether rev-vdW-DF2 has a window rests on which adsorbates are assumed to crowd each other.", "rev-vdW-DF2": {"outcomes": {"50 to 200 °C": "no growth of Mo, with solid MoO2 favoured", "225 to 350 °C": "self-limited growth, with solid MoO2 favoured", "375 to 650 °C": "self-limited growth"}, "°C": [100, 150, 200, 250, 300, 350, 400], "Mo in a cycle": [0, 0, 0, 2.8, 5.9, 4.5, 3.8], "Mo from the precursor alone, with no sink for its carbon": [0, 0, 0.027, 0, 0, 0, 0], "Mo from the precursor alone, if its residues can form solids, and its carbon graphite, with no barrier": [0, 0, 0.021, 0.62, 7.1, 100, 1000], "C left in broken ligands by its first dose": [0, 0.014, 0.25, 3.3, 14, 14, 13], "at_200_°C_where_the_cycles_give_no_growth": {"left_on_each_nm2": {"O*": 16, "MoO(Cp)*": 2.5}, "most_limiting_step": "Mo(Cp)* → Mo* + (Cp)*, in the dose and purge of MoHCp(CO)3. Its barrier on the bare face is 0.15 eV. Made ten times faster both ways, it raises the growth a few cycles later from 0.00058 to 0.0027, the most of 33 tried that pile up no residue. Over the last 20 of 200 more cycles the mean growth is 0.0027 with that haste, and 0.00058 without. It makes a bare adatom, which real growth may not need."}}, "r²SCAN+rVV10": {"outcomes": {"50 to 225 °C": "no growth of Mo, with solid MoO2 favoured", "250 to 400 °C": "self-limited growth, with solid MoO2 favoured", "425 to 650 °C": "self-limited growth"}, "°C": [100, 150, 200, 250, 300, 350, 400], "Mo in a cycle": [0, 0, 0, 2.0, 4.7, 6.5, 4.9], "Mo from the precursor alone, with no sink for its carbon": [0, 0, 0.0055, 0.027, 0, 0, 0], "Mo from the precursor alone, if its residues can form solids, and its carbon graphite, with no barrier": [0, 0, 0.0053, 0.14, 2.5, 32, 400], "where_the_layer_swings_from_cycle_to_cycle_so_that_the_last_ones'_mean_is_given": "250 °C", "C left in broken ligands by its first dose": [0, 0, 0.047, 0.86, 11, 14, 13], "at_225_°C_where_the_cycles_give_no_growth": {"left_on_each_nm2": {"O*": 16, "MoO(Cp)*": 2.4, "H*": 0.29}, "most_limiting_step": "Mo(Cp)* → Mo* + (Cp)*, in the dose and purge of MoHCp(CO)3. Its barrier on the bare face is 0.18 eV. Made ten times faster both ways, it raises the growth a few cycles later from 0.0083 to 0.041, the most of 33 tried that pile up no residue. Over the last 20 of 200 more cycles the mean growth is 0.04 with that haste, and 0.0083 without. It makes a bare adatom, which real growth may not need."}}, "optB88-vdW": {"outcomes": {"50 to 200 °C": "no growth of Mo, with solid MoO2 favoured", "225 to 375 °C": "self-limited growth, with solid MoO2 favoured", "400 to 650 °C": "self-limited growth"}, "°C": [100, 150, 200, 250, 300, 350, 400], "Mo in a cycle": [0, 0, 0, 5.5, 5.6, 4.3, 3.6], "Mo from the precursor alone, with no sink for its carbon": [0, 0, 0.0061, 0, 0, 0, 0], "Mo from the precursor alone, if its residues can form solids, and its carbon graphite, with no barrier": [0, 0, 0.14, 3.4, 30, 79, 420], "C left in broken ligands by its first dose": [0, 0.023, 0.58, 13, 14, 14, 13], "at_200_°C_where_the_cycles_give_no_growth": {"left_on_each_nm2": {"O*": 16, "MoO(Cp)*": 2.5}, "most_limiting_step": "Mo(Cp)* → Mo* + (Cp)*, in the dose and purge of MoHCp(CO)3. Its barrier on the bare face is 0.11 eV. Made ten times faster both ways, it raises the growth a few cycles later from 0.00032 to 0.0012, the most of 24 tried that pile up no residue. Over the last 20 of 200 more cycles the mean growth is 0.0012 with that haste, and 0.00032 without. It makes a bare adatom, which real growth may not need."}}, "RPBE": {"outcomes": {"50 to 175 °C": "no growth of Mo, with solid Mo4O11 favoured", "200 °C": "self-limited growth, with solid Mo4O11 favoured", "225 °C": "unlimited growth, with solid C favoured", "250 to 300 °C": "self-limited growth, with solid Mo4O11 favoured", "325 to 650 °C": "self-limited growth"}, "°C": [100, 150, 200, 250, 300, 350, 400], "Mo in a cycle": [0, 0, 12, 20, 6.3, 3.7, 3.1], "Mo from the precursor alone, with no sink for its carbon": [0, 0.011, 0.01, 0, 0, 0, 0], "the same if its residues can form solids": [0, 0.018, 0.018, 0.36, 1.2, 0, 0.0056], "Mo from the precursor alone, if its residues can form solids, and its carbon graphite, with no barrier": [0, 0.35, 10, 170, 1000, 7200, 26000], "earlier_cycles_that_did_grow_where_the_last_doesn't,_if_ten_or_more": {"175 °C": 13}, "C left in broken ligands by its first dose": [0, 0.94, 12, 14, 14, 14, 14], "at_175_°C_where_the_cycles_give_no_growth": {"left_on_each_nm2": {"O*": 14, "MoO(Cp)*": 2.4}, "most_limiting_step": "Mo(Cp)* → Mo* + (Cp)*, in the dose and purge of MoHCp(CO)3. Its barrier on the bare face is 0.11 eV. Made ten times faster both ways, it raises the growth a few cycles later from 8.8e-07 to 4.4e-06, the most of 1 tried that pile up no residue. Over the last 20 of 200 more cycles the mean growth is 4.3e-06 with that haste, and 7.6e-07 without. It makes a bare adatom, which real growth may not need."}}, "rev-vdW-DF2, if every adsorbate crowds every other": {"50 to 100 °C": "no growth of Mo, with solid MoO2 favoured", "125 to 275 °C": "no growth of Mo, with solid C favoured", "300 to 650 °C": "no growth of Mo, with solid MoO2 favoured"}}, "one_simulated_cycle": {"about": "Cycle 3 of rev-vdW-DF2's simulation at 400 °C, on each nm². Only the largest amounts are given.", "doses": [{"dose": "MoHCp(CO)3", "gases_given_off_less_taken_up": {"CO(g)": 11, "H2(g)": 8.7, "MoHCp(CO)3(g)": -3.8, "CO2(g)": 0.96, "CpH(g)": 0.8, "C2H2(g)": 0.013}, "left_after_its_purge": {"O*": 14, "C2*": 6.4, "C*": 0.84, "CCHCHCC*": 0.2}}, {"dose": "O3", "gases_given_off_less_taken_up": {"O2(g)": 22000000, "O3(g)": -15000000, "CO2(g)": 14, "CO(g)": 0.23, "H2(g)": 0.2}, "left_after_its_purge": {"O*": 15}}]}, "simulated_window_up_to_400_°C": {"rev-vdW-DF2": "375 to 400 °C", "r²SCAN+rVV10": "none", "optB88-vdW": "400 °C", "RPBE": "325 to 400 °C", "agreement": "The functionals disagree on whether there is one.", "rev-vdW-DF2, if every adsorbate crowds every other": "none", "what the precursor's own deposition leaves of each window if its carbon can also become graphite with no barrier": {"rev-vdW-DF2": "none", "optB88-vdW": "none", "RPBE": "none"}, "caveat": "Within rev-vdW-DF2's window, a long dose of the precursor by itself favours solid C. It might go on decomposing on that solid, which the model can't show, so a real window may end far lower.", "solids_within_a_cycle": "At 400 °C rev-vdW-DF2 favours solid C after MoHCp(CO)3, by 1.32 eV an atom; and MoO2 after O3, by 1.65 eV an atom. The model keeps such atoms on top, for another dose to remove, so a real film may be less pure, or that solid.", "self-limited growth, without the window's other conditions": {"rev-vdW-DF2": "225 to 400 °C", "r²SCAN+rVV10": "250 to 400 °C", "optB88-vdW": "225 to 400 °C", "RPBE": "200 and 250 to 400 °C"}}}